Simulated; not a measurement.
{"formula": "Y3PtSi3", "space_group": "C2/m", "property": "Bader charges", "method": {"name": "r²SCAN, with Bader's analysis of the density", "program": "our DFT code", "known_error": "In our tests on over 100 crystals, our DFT code's and VASP's mean charges of an element differed by 0.01 e in the median, and by about 0.3 e at most, in perchlorates, where our DFT code's match a calculation with all the electrons."}, "notes": ["Sites are numbered by element in the order of the structure's list, and are given only where an element's atoms differ by 0.05 e or more.", "A Bader charge is not an oxidation state: in a salt it's usually smaller, and in an alloy it also counts how the atoms share the space.", "Our own script averages the atoms' charges, and gives any maximum of the density on a bond between two like atoms of a non-metal or metalloid to those atoms.", "Electrons between the atoms, as in an electride, count as an atom's unless the density has a maximum there.", "The values leave out spin–orbit coupling."], "structure": {"cell": {"a": 10.434, "b": 4.269, "c": 13.742, "beta": 110.61}, "sites": [["Y", "4i", 0.0335, 0, 0.3775], ["Y", "4i", 0.1034, 0, 0.924], ["Y", "4i", 0.2464, 0, 0.2254], ["Pt", "4i", 0.2468, 0, 0.6079], ["Si", "4i", 0.3686, 0, 0.4602], ["Si", "4i", 0.3883, 0, 0.9253], ["Si", "4i", 0.4593, 0, 0.7707]], "relaxed_in": "r²SCAN", "starting_structure": "a calculated one from the Alexandria database"}, "values": {"mean_charges_e": {"Y": 1.6, "Pt": -1.75, "Si": -1.02}, "charges_of_unlike_sites_e": {"Y1": 1.7, "Y2": 1.49, "Y3": 1.61, "Si1": -0.19, "Si2": -1.55, "Si3": -1.31}, "mean_basin_volumes_Å3": {"Y": 16.0, "Pt": 25.3, "Si": 23.3}}, "ground_state": {"method": "r²SCAN", "program": "our DFT code", "energy_above_hull_meV_per_atom": 9, "magnetic_order": "none"}, "run_times": {"this_property": ["Our DFT code, r²SCAN single point with Bader charges (14 atoms, 400 k-points): 17 s on 16 vCPUs (AMD EPYC)."]}}